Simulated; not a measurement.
{"formula": "TlInTe2", "space_group": "I4/mcm", "property": "sound speeds, the Debye temperature, and rough estimates of the thermal conductivity", "method": {"name": "Christoffel's equation for sound, starting from the crystal as relaxed in SCAN", "program": "VASP 6.6.1", "run_in": "SCAN", "by_quantity": ["Debye temperature, longitudinal speed of sound, transverse speed of sound: SCAN, from the elastic constants"], "in_general": "The elastic constants, from strained cells in the ground state's own method, give the speeds and the Debye temperature. Cahill's model gives the conductivity of a glass, and Slack's formula a rough one for the crystal, with no scattering calculated and the anharmonicity guessed from Poisson's ratio. In our test on 51 measured crystals, with r²SCAN's elastic constants, Slack's was typically off by a factor of 2.6, either way. The ground state's own program gives the stresses. Our own scripts fit the elastic constants to them, and apply the published formulas."}, "values": {"longitudinal_sound_speed_of_a_polycrystal_in_km/s": 2.45, "shear_sound_speed_of_a_polycrystal_in_km/s": 1.38, "Debye_mean_of_the_sound_speeds_in_km/s": 1.52, "highest_sound_speed_in_any_direction_in_km/s": 2.89, "lowest_sound_speed_in_any_direction_in_km/s": 1.13, "acoustic_impedance_of_a_polycrystal_in_MRayl": 17.4, "Debye_temperature_from_the_elastic_constants_in_K": 141, "least_lattice_thermal_conductivity_at_300_K_by_Cahill's_model_in_W/(m_K)": 0.27, "lattice_thermal_conductivity_at_300_K_by_Slack's_formula_in_W/(m_K)": 1.4}, "structure": {"cell": {"a": 8.608, "c": 7.243}, "sites": [["Tl", "4a", 0, 0, 0.25], ["In", "4b", 0, 0.5, 0.25], ["Te", "8h", 0.1784, 0.6784, 0]], "relaxed_in": "SCAN", "starting_structure": "a measured one from the Crystallography Open Database"}, "notes_on_the_results": {"notes": ["Sound, from the elastic constants by VASP's SCAN: in a polycrystal 2.45 km/s lengthwise and 1.38 in shear, from a bulk modulus of 24.5 GPa, a shear modulus of 13.6 GPa and a density of 7.11 g/cm³. Its acoustic impedance is 17.4 MRayl.", "The three waves' speeds in km/s are 2.25, 1.40 and 1.38 along a; 2.89, 1.40 and 1.40 along c. Over all directions they range from 1.13 to 2.89.", "Debye temperature: 141 K, from a mean speed of 1.52 km/s, which is over the single crystal's directions and weights the slowest waves most.", "Cahill's model gives 0.27 W/(m K) at 300 K for the conductivity that its lattice would have as a glass, which is roughly the least that it could have.", "Slack's formula gives 1.4 W/(m K) at 300 K, for 8 atoms in the primitive cell and a Grüneisen parameter of 1.58, which is only guessed from Poisson's ratio, 0.27. No scattering of phonons was calculated."]}, "run_times": {"this_calculation": ["The learned potential PET-OMat, finite-difference Hessian to precondition DFT's relaxation, 5 runs (8 atoms): 7 to 10 s each on 4 vCPUs, summing to 46 s.", "VASP, SCAN relaxation in a fixed cell for the elastic constants, 5 runs (8 atoms, 192 k-points): from 2.4 min (1 step) to 13 min (4 steps) on 16 vCPUs, summing to 41 min.", "Together these used 11 vCPU-hours."]}}